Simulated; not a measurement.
{"formula": "ZnB12O14(OH)10", "space_group": "P2_1/c", "property": "the gap and the moments in a hybrid functional", "method": {"name": "a hybrid functional, starting from the crystal as relaxed in r²SCAN+rVV10", "program": "dft", "settings": {"hybrid": "r2SCAN0"}, "run_in": "r²SCAN0", "as_run": ["The DFT code calculated the crystal as relaxed in r²SCAN+rVV10, with no atom moved, in r²SCAN0, which has 25% exact exchange at every range, with the rest of exchange and correlation from r²SCAN."], "in_general": "Bands and any moments are made self-consistent in the hybrid from the ground state's magnetic order, with atoms held and without spin–orbit coupling. The less a crystal screens, the more exact exchange it needs. In our tests against 125 nonmagnetic solids' measured gaps, HSE06 was mostly nearer where PBE0 gave under 5 eV, which averaged 0.5 too wide. PBE0 was nearer above. Beyond 6.5 eV both fell short. The DFT code gives the levels and the moments, and our own scripts find the band edges among them."}, "notes": ["The DFT code calculated the crystal as relaxed in r²SCAN+rVV10, with no atom moved, in r²SCAN0, which has 25% exact exchange at every range, with the rest of exchange and correlation from r²SCAN."], "structure": {"cell": {"a": 11.416, "b": 8.519, "c": 8.615, "beta": 102.65}, "sites": [["Zn", "2a", 0, 0, 0], ["H", "4e", 0.1827, 0.117, 0.3492], ["H", "4e", 0.2093, 0.6421, 0.5066], ["H", "4e", 0.2659, 0.5925, 0.0693], ["H", "4e", 0.3235, 0.2252, 0.7043], ["H", "4e", 0.41, 0.0988, 0.9317], ["B", "4e", 0.0201, 0.247, 0.7511], ["B", "4e", 0.0861, 0.5184, 0.2037], ["B", "4e", 0.1471, 0.2039, 0.557], ["B", "4e", 0.2825, 0.0396, 0.14], ["B", "4e", 0.3512, 0.6011, 0.897], ["B", "4e", 0.4745, 0.5987, 0.7077], ["O", "4e", 0.0106, 0.0775, 0.7678], ["O", "4e", 0.0495, 0.2133, 0.1], ["O", "4e", 0.0842, 0.6762, 0.222], ["O", "4e", 0.1309, 0.202, 0.3812], ["O", "4e", 0.1606, 0.455, 0.116], ["O", "4e", 0.1864, 0.5353, 0.5252], ["O", "4e", 0.2653, 0.2142, 0.1194], ["O", "4e", 0.2751, 0.0033, 0.3042], ["O", "4e", 0.3293, 0.6539, 0.0373], ["O", "4e", 0.3985, 0.0006, 0.1103], ["O", "4e", 0.4196, 0.1422, 0.8295], ["O", "4e", 0.4514, 0.8464, 0.3483]], "relaxed_in": "r²SCAN+rVV10", "starting_structure": "a measured one from the Crystallography Open Database"}, "values": {"band_gap_by_r²SCAN0_in_eV": 9.02}, "notes_on_the_results": {"notes": ["Band gap (r²SCAN0): 9.02 eV, direct, at Γ. The valence bands are as high at the zone-boundary point k = (0.5, 0, 0), to within 0.01 eV. r²SCAN+rVV10's own gap is 6.39 eV, and direct. Here k is in the reciprocal axes of the conventional cell."]}, "run_times": {"this_calculation": ["r²SCAN0 single point with band energies (94 atoms, 8 k-points, bands at 4 k-points): 2.0 min on 32 vCPUs (AMD EPYC)."]}}